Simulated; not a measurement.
{"fragment": "dmpd", "formula": "C7H11", "abbreviations": {"dmpd": "2,4-dimethylpentadienyl, C7H11"}, "face": "Ru(0001)", "about": "Part of a network of reactions for the thermal atomic layer deposition of Ru on itself. The slab was cut from the crystal at rev-vdW-DF2's lattice (a = 2.711, c = 4.276 Å), and is 6.4 Å thick, with its lowest 50% of atoms held. In rev-vdW-DF2's tests of this slab with Cl, CO and an adatom, a finer k-mesh than the energies' moved an energy of adsorption by up to 0.01 eV (0.5%), a wider cell (where the site was the same) by 0.01 eV (0.6%), and more held layers by 0.07 eV (3.3%), where the percentages are of those energies' mean size.", "method": "Plane-wave PAW DFT. rev-vdW-DF2 made the structures and vibrations, from starts that learned potentials proposed, and r²SCAN+rVV10, optB88-vdW and RPBE are single points on those structures. optB88-vdW is close kin to rev-vdW-DF2, so their agreement shows little, and RPBE has no dispersion, so it binds large fragments too weakly. A star marks what is adsorbed. Each fragment is alone in its cell on a clean face, where a film that grows is crowded and rough. Energies are electronic, with no zero-point energy unless they say so. The slab is Ru64, with its lowest 32 atoms held, in a cell of 1.02 nm² by 25 Å, with a dipole correction. Its k-mesh is 2×2 shifted for structures and 3×3 shifted for energies, which are extrapolated from a Gaussian smearing of 0.2 eV. Each energy had a search for lower electronic states. rev-vdW-DF2's also tested for a magnet, and the other methods have spin only where it found one. Free molecules and solids were relaxed in rev-vdW-DF2 too, in cells and meshes of their own, and each method has one cutoff for them and the slab. Atoms count as bonded within 1.22 times the sum of their covalent radii plus 0.1 Å, and hollows of different stacking aren't told apart. Wavenumbers are with the slab held still, so by the reduced mass the stretch of a bond to one of its atoms is too low, by up to about half where that atom is much the lighter.", "search": "The learned potential PET-MAD relaxed 64 starts, which were made by docking it at random sites. It then tried 32 changes to the lowest. Another learned potential relaxed 96 more starts. DFT relaxed 5 of the proposed structures.", "known_errors": ["Against 9 binding energies of H, O and small molecules on Ru, Rh and Ir, derived from measurements, the mean absolute error was 0.33 eV (29% of the mean size) in rev-vdW-DF2, 0.49 (43%) in r²SCAN+rVV10, 0.33 (29%) in optB88-vdW and 0.29 (25%) in RPBE. In rev-vdW-DF2, all of them were too strong. RPBE's error is mostly that of NH₃ and two alkanes, which it binds too weakly or not at all. In rev-vdW-DF2, 7 differences between them of over 0.2 eV (0.61 on average) were 25% off, and 100% had the right sign. So rev-vdW-DF2 missed our pass mark (0.2 eV and 25%, with differences under 50% off and 85% right in sign). Trends between faces are barely tested. No measured case had a halogen, a precursor or a large ligand, or was on Mo or a compound.", "A random 75 early fragments were searched again, about three times as hard and from another seed. In rev-vdW-DF2 that found a state over 0.1 eV lower (3% of a mean formation energy) in 6 of them, by at most 0.8 eV. The larger ones among them had had about 50 to 65 starts on PET-MAD, where later ones have 112."], "first_starts_that_became_something_else_on_PET-MAD": {"cyclo[C(CH3)CH2CH2C(CH3)CH]*": 2}, "formation_energy_eV": {"reaction": "7 CH4(g) → dmpd* + 8.5 H2(g)", "rev-vdW-DF2": 3.94, "r²SCAN+rVV10": 4.3, "optB88-vdW": 4.18, "RPBE": 6.97, "range": "3.03 eV, 63% of their mean size (0.36 eV without RPBE)", "signs": "agree"}, "in_rev-vdW-DF2": {"bonded": "C to 3 Ru (×2); C to 1 Ru (×3); H to 1 Ru", "bonds_to_the_slab_Å": {"C1–Ru(s)": [2.28, 2.32, 2.43], "C4–Ru(s)": [2.13], "C9–Ru(s)": [2.37], "C11–Ru(s)": [2.14], "C12–Ru(s)": [2.24, 2.4, 2.53], "H14–Ru(s)": [2.01]}, "own_bonds_Å": {"C1–H2": 1.14, "C1–C4": 1.47, "C4–C5": 1.51, "C4–C9": 1.45, "C9–C11": 1.46, "C11–C12": 1.46, "C11–C15": 1.51}, "bader_charge_e": -0.61, "bader_charges_e": {"C1": -0.29, "C4": -0.07, "C5": 0.03, "C9": -0.15, "C11": -0.07, "C12": -0.26, "C15": 0.03}, "work_function_eV": {"clean": 5.3, "with_it": 4.07}, "d_band_centre_of_the_bonded_atoms_when_clean_eV": -1.46, "largest_move_of_a_slab_atom_Å": 0.11, "wavenumbers_cm-1": "88 100 123 143 179 205 242 263 268 286 343 377 394 447 471 522 568 635 683 750 825 879 956 969 977 988 1004 1019 1054 1073 1124 1201 1237 1257 1302 1329 1351 1354 1370 1410 1414 1423 1435 2501 2562 2698 2805 2879 2891 2905 2954 2955 2982 3048", "poses_and_their_eV_above_it_on_the_structures_mesh": [["C to 3 Ru (×2); C to 1 Ru (×3); H to 1 Ru", 0.0], ["C to 3 Ru (×2); H to 1 Ru (×2); C to 1 Ru (×3)", 0.09], ["C to 1 Ru (×3); C to 2 Ru (×2); H to 1 Ru", 0.23], ["C to 2 Ru (×2); H to 1 Ru (×2); C to 1 Ru (×3)", 0.26], ["C to 1 Ru (×3); C to 3 Ru; H to 1 Ru", 0.33]], "structure_Å": "C1 0.00 0.00 1.78; H2 -1.00 0.50 2.01; H3 0.82 0.64 2.19; C4 0.10 -1.40 2.22; C5 1.20 -1.73 3.20; H6 0.96 -1.26 4.17; H7 1.32 -2.80 3.38; H8 2.16 -1.33 2.85; C9 -1.08 -2.23 2.01; H10 -2.06 -1.71 2.15; C11 -1.15 -3.68 2.19; C12 0.00 -4.51 1.82; H13 0.01 -5.53 2.26; H14 1.03 -4.05 1.97; C15 -2.23 -4.25 3.06; H16 -1.96 -4.13 4.13; H17 -3.19 -3.73 2.90; H18 -2.38 -5.32 2.87; Ru(s) 0.13 -1.53 0.10; Ru(s) -1.27 0.83 0.02; Ru(s) 1.45 0.83 0.02; Ru(s) -1.27 -3.93 0.06; Ru(s) 0.10 -6.27 0.01; Ru(s) 1.47 -3.92 0.01"}, "run_times": ["a search for a fragment's poses with the learned potential PET-MAD (82 atoms): 250 s on 16 vCPUs (AMD EPYC).", "relaxations with a learned potential, and not DFT (82 atoms): 15 s on one shared H100.", "rev-vdW-DF2 relaxation of a slab, 6 runs (64 to 82 atoms): 29 to 121 s each on 16 vCPUs (AMD EPYC).", "rev-vdW-DF2 single point on a slab, with a search for lower electronic states, 3 runs (64 to 82 atoms): 18 to 319 s each on 16 vCPUs (AMD EPYC).", "r²SCAN+rVV10 single point on a slab, with a search for lower electronic states, 2 runs (64 to 82 atoms): 115 to 116 s each on 16 vCPUs (AMD EPYC).", "optB88-vdW single point on a slab, with a search for lower electronic states, 2 runs (64 to 82 atoms): 35 to 44 s each on 16 vCPUs (AMD EPYC).", "RPBE single point on a slab, with a search for lower electronic states, 2 runs (64 to 82 atoms): 31 to 47 s each on 16 vCPUs (AMD EPYC).", "rev-vdW-DF2 force constants of an adsorbate by finite differences in the DFT code, 3 runs (82 atoms): 441 to 499 s each on 16 vCPUs (AMD EPYC)."]}